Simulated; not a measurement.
{"formula": "Cs2NaCoF6", "space_group": "C2/m", "property": "band gap", "method": {"name": "HSE06, without phonons or spin–orbit coupling", "program": "dft", "known_error": "In our tests on 44 magnetic insulators of 3d metals, HSE06 missed the measured gap, mostly an edge of absorption, by 0.7 eV on average, and was usually too wide."}, "notes": ["Whether the gap is direct is judged in the zone of the magnetic cell, which is twice as large as the crystal's primitive cell and folds its bands.", "Excitations within a partly filled d shell can absorb light far below this gap.", "The remaining notes are on the crystal's structure and ground state.", "r²SCAN+U can choose the wrong magnetic order, or give one to a crystal that really has none.", "With a U, an order of the d orbitals can distort a crystal far more than it really does."], "caution": "The crystal's structure or ground state is in some doubt; see the notes after the results.", "structure": {"cell": {"a": 10.818, "b": 6.238, "c": 10.681, "beta": 109.72}, "sites": [["Cs", "4i", 0.1302, 0, 0.3827], ["Cs", "4i", 0.2813, 0, 0.8483], ["Na", "4i", 0.4054, 0, 0.2113], ["Co", "2a", 0, 0, 0], ["Co", "2d", 0, 0.5, 0.5], ["F", "4i", 0.1863, 0, 0.1095], ["F", "4i", 0.3947, 0, 0.6165], ["F", "8j", 0.0364, 0.2225, 0.8931], ["F", "8j", 0.1067, 0.2843, 0.6133]], "relaxed_in": "r²SCAN+U (U = 2.3 eV on Co)", "starting_structure": "a calculated one from the Materials Project"}, "values": {"band_gap_eV": 4.06, "gap_type": "direct", "least_direct_gap_eV": 4.06, "sizes_of_the_largest_moments_within_atomic_spheres_μB": {"Co": 3.23, "F": 0.11}}, "ground_state": {"method": "r²SCAN+U", "program": "dft", "energy_above_hull_meV_per_atom": 0, "band_gap_eV": 2.46, "magnetic_order": "antiferromagnetic", "kind_of_order_is_decided_in_this_method": false}, "notes_on_the_results": {"notes": ["The remaining notes are on the crystal's structure and ground state.", "The crystal's structure is within 0.1 Å of space group R-3m.", "The crystal's relaxation began in space group R-3m with 20 atoms in the primitive cell, and didn't keep that symmetry.", "The magnetic order is undecided, since the lowest states are too close to rank with confidence."]}, "run_times": {"this_property": ["HSE06 single point with band energies (40 atoms, 12 k-points, bands at 4 k-points, spin-polarised): 16 min on 32 vCPUs (AMD EPYC)."]}}